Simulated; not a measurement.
{"formula": "CaU2O7", "space_group": "R-3m", "property": "band gap", "method": {"name": "HSE06, without phonons or spin–orbit coupling, but for the values that name the coupling", "program": "dft", "known_error": "In our three tests on gaps that end in an empty f level, HSE06 without spin–orbit coupling lay 0 to 1.1 eV above the measured optical gap."}, "notes": ["HSE06's band edges were sought on its k-mesh, at points where the ground state's bands lie at or near their edges, and where its own levels pointed to a narrower gap. So a place that symmetry doesn't fix is usually taken from those bands, and is only rough.", "The change that spin–orbit coupling makes to the gap is from HSE06 made self-consistent with it.", "Coordinates of k are in the reciprocal axes of the conventional cell."], "structure": {"cell": {"a": 3.829, "c": 30.154}, "sites": [["Ca", "3a", 0, 0, 0], ["U", "6c", 0, 0, 0.4319], ["O", "3b", 0, 0, 0.5], ["O", "6c", 0, 0, 0.0806], ["O", "6c", 0, 0, 0.2202], ["O", "6c", 0, 0, 0.3662]], "relaxed_in": "r²SCAN", "starting_structure": "a calculated one from the Alexandria database"}, "values": {"band_gap_eV": 3.34, "gap_type": "indirect", "valence_top_at": "near k = (0.23, 0, 0.88)", "conduction_bottom_at": "zone-boundary point k = (0, 0.5, 1)", "least_direct_gap_eV": 3.62, "least_direct_gap_at": "near k = (0.23, 0, 0.88)", "band_gap_with_spin_orbit_eV": 3.1, "least_direct_gap_with_spin_orbit_eV": 3.41}, "ground_state": {"method": "r²SCAN", "program": "dft", "energy_above_hull_meV_per_atom": 33, "band_gap_eV": 2.16, "band_gap_with_spin_orbit_eV": 1.95, "magnetic_order": "none"}, "run_times": {"this_property": ["HSE06 single point with band energies, 2 runs (10 atoms): 31 s (49 k-points, bands at 3 k-points) and 53 s (100 k-points, bands at 5 k-points) on 16 vCPUs (Intel Xeon).", "HSE06+SOC single point with band energies (10 atoms, 49 k-points, bands at 3 k-points): 2.7 min on 16 vCPUs (Intel Xeon).", "Together these used 65 vCPU-minutes."]}}